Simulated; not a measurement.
{"formula": "YIrPtSi2", "space_group": "P4/nmm", "property": "plasma frequency and Fermi velocity", "method": {"name": "r²SCAN", "program": "The DFT code and BoltzTraP2 26.3.1", "known_error": "In our tests on 28 metals, its plasma frequencies missed the measured ones by 13% in the median and were mostly too high, most of all in the magnets Fe and FeSn, at 1.7 and 2.6 times the measured."}, "notes": ["BoltzTraP2 interpolated the bands from 135 irreducible k-points. The sums over the Fermi surface are at 300 K, without spin–orbit coupling. The plasma frequency is Drude's, unscreened. All electrons are taken to have one mean free path λ, which isn't calculated. Correlations that make electrons heavier are left out."], "values": {"plasma_frequency_eV": 4.15, "rms_fermi_velocity_1e5_m_per_s": 6.34, "resistivity_times_mean_free_path_1e-16_ohm_m2": 18.4, "lowest_plasma_frequency_eV": 2.32, "highest_plasma_frequency_eV": 4.81, "resistivity_times_mean_free_path_along_best_axis_1e-16_ohm_m2": 13.6, "resistivity_times_mean_free_path_along_worst_axis_1e-16_ohm_m2": 59.3}, "structure": {"origin_choice": 2, "cell": {"a": 4.112, "c": 9.918}, "sites": [["Y", "2c", 0.25, 0.25, 0.2517], ["Ir", "2a", 0.75, 0.25, 0], ["Pt", "2c", 0.25, 0.25, 0.6294], ["Si", "2b", 0.75, 0.25, 0.5], ["Si", "2c", 0.25, 0.25, 0.8722]], "relaxed_in": "r²SCAN", "starting_structure": "a calculated one from the Open Quantum Materials Database"}, "ground_state": {"method": "r²SCAN", "program": "dft", "energy_above_hull_meV_per_atom": 0, "magnetic_order": "none"}, "notes_on_the_results": {"notes": ["The plasma frequency is 4.81 eV in the ab plane and 2.32 along c, with a root mean square of 4.15. On their own k-mesh, these sums have 0.28 states per eV and atom at the Fermi level.", "The resistivity times λ is 13.6 × 10⁻¹⁶ Ω m² in the ab plane and 59.3 along c, with a harmonic mean of 18.4."]}, "run_times": {"this_property": ["r²SCAN single point with band energies (10 atoms, 256 k-points, bands at 56 k-points): 17 s on 4 vCPUs (AMD EPYC).", "r²SCAN single point with band energies, 2 runs (10 atoms, 256 k-points): 10 s (bands at 135 k-points) and 12 s (bands at 320 k-points) on 16 vCPUs (AMD EPYC).", "BoltzTraP2, band interpolation and Boltzmann transport, 2 runs (10 atoms, 4 bands): 4 s (56 irreducible k-points) and 4 s (135 irreducible k-points) on 4 vCPUs (Intel Xeon).", "Together these used 7.5 vCPU-minutes."]}}